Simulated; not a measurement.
{"formula": "Li2CoGeO4", "space_group": "Pc", "property": "relaxed structure and formation energy", "method": {"name": "r²SCAN+U (U = 2.3 eV on Co)", "program": "dft", "known_error": "On oxides and halides with a U in our tests, it missed measured formation enthalpies by 0.03 eV per atom and volumes by 1% on average. Its competing phases and elements may have used any of our builds. Put on one zero, their energies agreed within 0.13 meV per atom in nine of ten, but about one magnetic run in fifty ended in another state."}, "notes": ["A learned potential took the relaxation's first steps, and DFT finished it. No distortion of lower symmetry was looked for, except any that an order of spins or orbitals brings, so the crystal may be unstable against one.", "The hull is built from a list of measured and predicted phases of these elements, in the same method. Most of those were relaxed by a learned potential and then loosely by DFT, which in a few left the potential's cell as it was.", "The energies of the metals with a U, and of O₂, F₂ and Cl₂, each have a shift that is fitted to measured formation enthalpies.", "A label such as Li1 counts that element's sites, in the structure's order.", "The formation energy is relative to bcc Li, Co's fitted energy, diamond Ge and O₂'s fitted energy.", "The relaxed crystal is itself among the listed phases, one from the Materials Project.", "Its gap is called direct or indirect in the zone of the magnetic cell, which is twice as large as the crystal's primitive cell and folds its bands.", "In our tests on oxides, the gap in r²SCAN with a U missed measured ones by 0.5 eV on average, and was about as often too wide as too narrow.", "r²SCAN+U can choose the wrong magnetic order, or give one to a crystal that really has none."], "caution": "Some of these results are doubtful; see the notes after them.", "values": {"formation_energy_eV_per_atom": -1.993, "energy_above_hull_meV_per_atom": 0, "band_gap_eV": 3.13, "gap_is_direct": false, "least_direct_gap_eV": 3.16, "density_g_per_cm3": 4.0, "volume_Å3_per_atom": 10.87, "magnetic_order": "antiferromagnetic", "kind_of_order_is_decided_in_this_method": true, "net_moment_μB_per_formula_unit": 0.0, "dimensions_of_bonding": 3, "is_polar": true, "nearest_neighbours_Å": {"Ge–O": 1.76, "Li–O": 1.93, "Co–O": 1.97}, "neighbours": {"Li1 and Li2": "4 O at 1.93 to 2.00 Å [LiO₄ tetrahedron, angles 107 to 119°]", "Co": "4 O (1 at 1.97, 2 at 1.98 and 1 at 2.00 Å) [CoO₄ tetrahedron, angles 106 to 114°]", "Ge": "4 O (2 at 1.76 and 2 at 1.77 Å) [GeO₄ tetrahedron]", "O1, O2, O3 and O4": "1 Ge at 1.76 to 1.77 Å, 2 Li at 1.93 to 2.00 Å and 1 Co at 1.97 to 2.00 Å"}, "shortest_distances_of_other_pairs_Å": {"Li–Ge": 3.06, "Li–Li": 3.09, "Li–Co": 3.1, "Co–Ge": 3.1}, "lowest_mixture_of_other_formulas": [{"formula": "Li2GeO3", "space_group": "C2/c", "share_of_atoms": 0.75, "formation_energy_eV_per_atom": -2.207, "structure_is_by_analogy": true}, {"formula": "CoO", "space_group": "P6_3mc", "share_of_atoms": 0.25, "formation_energy_eV_per_atom": -1.233, "structure_is_from": "the Materials Project"}], "energy_above_that_mixture_meV_per_atom": -29}, "structure": {"cell": {"a": 5.021, "b": 5.459, "c": 8.085, "beta": 128.3}, "sites": [["Li", "2a", 0, 0.1626, 0], ["Li", "2a", 0.2507, 0.3273, 0.7513], ["Co", "2a", 0.7443, 0.3348, 0.2457], ["Ge", "2a", 0.4938, 0.1676, 0.5002], ["O", "2a", 0.1429, 0.1746, 0.5005], ["O", "2a", 0.3739, 0.3229, 0.2716], ["O", "2a", 0.6068, 0.1371, -0.001], ["O", "2a", 0.8371, 0.3187, 0.7288]], "relaxed_in": "r²SCAN+U (U = 2.3 eV on Co)", "before_relaxation": {"source": "a calculated one from the Alexandria database", "space_group": "Pc", "cell": {"a": 5.103, "b": 5.522, "c": 8.216, "beta": 128.32}, "sites": [["Li", "2a", 0, 0.1624, 0], ["Li", "2a", 0.2506, 0.3278, 0.7512], ["Co", "2a", 0.7432, 0.3326, 0.2455], ["Ge", "2a", 0.4934, 0.1697, 0.5001], ["O", "2a", 0.1418, 0.1771, 0.4984], ["O", "2a", 0.3775, 0.3216, 0.272], ["O", "2a", 0.6066, 0.1361, 0.0011], ["O", "2a", 0.834, 0.3223, 0.7279]]}}, "notes_on_the_results": {"notes": ["Through its 4 O, each Li shares corners with 4 Li (Li–O–Li 103 to 107°), 4 Co and 4 Ge. Through its 4 O, Co shares corners with 8 Li and 4 Ge. Through its 4 O, Ge shares corners with 8 Li and 4 Co.", "The Li₂GeO₃ in the mixture lies 5 meV per atom below a measured form, which is in space group Cmc2_1 (COD 8103600).", "The CoO in the mixture lies 4 meV per atom below its usual form, which is in space group Fm-3m (COD 1533087).", "Another structure of this formula, one from the Materials Project in space group Pmn2_1, lies 1 meV per atom above the crystal, which counts as a tie, and has nearly the same volume.", "Occupations of the d shells' natural orbitals, out of 1 for each spin, with U = 2.3 eV on Co: Co, majority 1.00 × 2, 0.99 × 3 and minority 1.00, 0.99, 0.10 × 2, 0.09.", "The electrons with a U may settle in several states, and this is the lowest that a search found in this cell."]}, "run_times": {"relaxation_and_ground_state": ["The learned potential PET-OMat, first guess at the structure, which DFT may not use (16 atoms): 18 s on 4 vCPUs (AMD EPYC).", "r²SCAN+U single point, 17 runs: from 15 s (16 atoms, 36 k-points, light settings) to 57 s (16 atoms, 54 k-points, spin-polarised) on 4 vCPUs (Intel Xeon), summing to 10 min.", "r²SCAN+U single point, 7 runs (spin-polarised): from 6 s (32 atoms, 18 k-points, light settings) to 39 s (16 atoms, 240 k-points) on 16 vCPUs, summing to 2.0 min.", "r²SCAN+U search for the lowest filling of the orbitals, 2 runs (spin-polarised, light settings): 54 s (32 atoms, 12 k-points) and 1.7 min (16 atoms, 3×3×3 k-mesh) on 4 vCPUs (Intel Xeon).", "r²SCAN+U relaxation (16 atoms, 54 k-points, spin-polarised, 5 steps): 17 s on 16 vCPUs (Intel Xeon).", "r²SCAN+U single point with band energies, 2 runs (32 atoms, 120 k-points, spin-polarised): 47 s (bands at 19 k-points) and 49 s (bands at 84 k-points) on 16 vCPUs.", "Together these used 1.9 vCPU-hours."]}}